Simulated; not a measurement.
{"step": "SiHOC(CF3)(CHC(CF3)(O))* → SiOC(CF3)(CHC(CF3)(O))* + H*", "face": "Ir(100)", "about": "Part of a network of reactions for the thermal atomic layer deposition of Ir on itself. The slab was cut from the crystal at rev-vdW-DF2's lattice (a = 3.859 Å), and is 7.7 Å thick, with its lowest 60% of atoms held. In rev-vdW-DF2 its surface energy is 22% above that of the lowest face that was tried, (111). In rev-vdW-DF2's tests of this slab with Cl, CO and an adatom, a finer k-mesh than the energies' moved an energy of adsorption by up to 0.009 eV (0.5%), a wider cell (where the site was the same) by 0.02 eV (0.9%), and more held layers by 0.06 eV (3.3%), where the percentages are of those energies' mean size. This face is as it was cut. A real clean Ir(100) takes on a denser, nearly hexagonal top layer, which many adsorbates undo, and which wasn't calculated.", "method": "Plane-wave PAW DFT in our DFT code. rev-vdW-DF2 made the structures and vibrations, from starts that learned potentials proposed, and r²SCAN+rVV10, optB88-vdW and RPBE are single points on those structures. optB88-vdW is close kin to rev-vdW-DF2, so their agreement shows little, and RPBE has no dispersion, so it binds large fragments too weakly. A star marks what is adsorbed. Each fragment is alone in its cell on a clean face, where a film that grows is crowded and rough. Energies are electronic, with no zero-point energy unless they say so. The slab is Ir125, with its lowest 75 atoms held, in a cell of 1.86 nm² by 27.5 Å, with a dipole correction. Its k-mesh is 2×2 shifted for structures and 3×3 shifted for energies, which are extrapolated from a Gaussian smearing of 0.2 eV. Each energy had a search for lower electronic states. rev-vdW-DF2's also tested for a magnet, and the other methods have spin only where it found one. Wavenumbers are with the slab held still, so by the reduced mass the stretch of a bond to one of its atoms is too low, by up to about half where that atom is much the lighter. Reactants and products are each at their lowest found, and apart, from runs that aren't among those timed here. Atoms count as bonded within 1.22 times the sum of their covalent radii plus 0.1 Å, and hollows of different stacking aren't told apart.", "search": "The learned potential PET-MAD began 36 scans and 80 guesses with the bonds half made, and refined the lowest. A second search began from a low pose of SiHOC(CF3)(CHC(CF3)(O))* that DFT had relaxed, and DFT also tried pulling that apart. DFT tried 1 of the lowest paths, and a lower one may exist. Moves between sites and conformers are taken to be faster than the step. One calculator jumped between all these structures, which is the likely cause of any warning on its trajectory's energy.", "known_errors": ["Against 15 barriers of small molecules on Ru, Rh, Ir and NiAl, derived from measurements (three are those of functionals that match molecular beams, one of them RPBE), the mean absolute error was 0.41 eV (46% of the mean size) in rev-vdW-DF2, 0.50 (55%) in r²SCAN+rVV10, 0.35 (39%) in optB88-vdW and 0.16 (18%) in RPBE. On average rev-vdW-DF2 put the 7 from the gas 0.56 eV (77%) too low, the 5 splittings on the surface 0.29 eV (31%) too low and the 3 recombinations 0.28 eV (22%) too high. In rev-vdW-DF2, 29 differences between them of over 0.2 eV (0.87 on average) were 58% off, and 86% had the right sign. So rev-vdW-DF2 missed our pass mark (0.2 eV and 25%, with differences under 50% off and 85% right in sign). RPBE met it. Trends between faces are barely tested. No measured case had a halogen, a precursor or a large ligand, or was on Mo or a silicide.", "A random 162 steps were searched again on PET-MAD alone, about three times as hard and from another seed. In rev-vdW-DF2 its top was over 0.1 eV lower (about 14% of a typical barrier) in 24, and that much higher in 11. Only 10 of the lower ones were converged saddles that lead to the products, and those were at most 0.5 eV lower.", "As a test of the program alone, VASP made r²SCAN+rVV10 single points on the same structures for 1099 steps of smaller fragments without spin. Its barriers differed from our DFT code's by a mean 0.004 eV (0.6% of their mean size), and by at most 0.03."], "outcome": "On the lowest proposed path DFT found no saddle, and its start relaxed straight to the products. The top is no stationary point: DFT relaxed it with its reacting coordinates held where PET-MAD's path was highest, and with springs on any other bond within the adsorbate that was about to part.", "top_above_the_reactants_eV": {"r²SCAN+rVV10": 0.81, "optB88-vdW": 0.85, "RPBE": 0.64}, "reaction_energy_eV": {"rev-vdW-DF2": -0.27, "r²SCAN+rVV10": -0.32, "optB88-vdW": -0.14, "RPBE": -0.54, "range": "0.40 eV, 126% of their mean size (0.18 eV without RPBE)", "signs": "agree"}, "rates": {"about": "By transition-state theory, at kT/h over the highest in free energy of the top and the two sides, with no tunnelling, diffusion or count of equivalent paths. Where two fragments meet, a constant is per site, and is to be multiplied by both coverages. The adsorbate's atoms vibrate harmonically on a rigid slab, with imaginary modes and those under 50 cm⁻¹ raised to that, which understates the entropy of what is loosely bound.", "°C": [200, 300, 400], "forward": {"rev-vdW-DF2_zero_point_change_to_the_top_eV": -0.01, "rev-vdW-DF2_prefactor_over_the_top_at_300_°C_per_s": "8.9e+12", "log10_rate_constant_per_s": {"rev-vdW-DF2": [4.3, 5.8, 6.9], "r²SCAN+rVV10": [4.4, 6.0, 7.0], "optB88-vdW": [4.0, 5.6, 6.7], "RPBE": [6.2, 7.4, 8.3], "range": [2.2, 1.8, 1.6], "range_without_RPBE": [0.4, 0.4, 0.3]}}, "backward": {"rev-vdW-DF2_zero_point_change_to_the_top_eV": 0.05, "rev-vdW-DF2_prefactor_over_the_top_at_300_°C_per_s": "8.7e+12", "log10_rate_constant_per_s": {"rev-vdW-DF2": [0.7, 2.9, 4.4], "r²SCAN+rVV10": [0.4, 2.6, 4.1], "optB88-vdW": [1.9, 3.9, 5.2], "RPBE": [-0.2, 2.1, 3.8], "range": [2.1, 1.8, 1.4], "range_without_RPBE": [1.5, 1.3, 1.1]}}}, "in_rev-vdW-DF2": {"apart": {"SiHOC(CF3)(CHC(CF3)(O))*": "O to 1 Ir; C to 1 Ir (×2); C to 2 Ir; Si to 2 Ir", "H*": "H to 2 Ir", "SiOC(CF3)(CHC(CF3)(O))*": "O to 1 Ir; C to 1 Ir (×2); Si to 4 Ir"}, "along_the_path": {"top": {"eV_against_the_top_on_the_structures_mesh": 0.0, "parting_Si7–H8_Å": 1.52, "bonded": "O to 1 Ir; C to 1 Ir; Si to 4 Ir; H to 1 Ir"}, "after": {"parting_Si7–H8_Å": 3.13, "bonded": "O to 1 Ir; C to 1 Ir; Si to 4 Ir; H to 2 Ir"}}, "at_the_top": {"bonds_to_the_slab_Å": {"O1–Ir(s)": [2.01], "C2–Ir(s)": [2.19], "Si7–Ir(s)": [2.39, 2.4, 2.46, 2.47], "H8–Ir(s)": [1.71]}, "own_bonds_Å": {"O1–C2": 1.38, "C2–C3": 1.5, "C3–C5": 1.36, "C5–O6": 1.37, "O6–Si7": 1.7, "Si7–H8": 1.52, "C5–C9": 1.52, "C9–F10": 1.36, "C9–F11": 1.34, "C9–F12": 1.35, "C2–C13": 1.55, "C13–F14": 1.36, "C13–F15": 1.35, "C13–F16": 1.35}, "bader_charge_e": 0.06, "bader_charges_e": {"O1": -0.92, "C2": 0.49, "C3": -0.02, "C5": 0.53, "O6": -1.3, "Si7": 1.89, "C9": 1.78, "F10": -0.63, "F11": -0.62, "F12": -0.61, "C13": 1.74, "F14": -0.63, "F15": -0.61, "F16": -0.64}, "work_function_eV": {"clean": 5.81, "with_it": 5.98}, "d_band_centre_of_the_bonded_atoms_when_clean_eV": -2.03, "largest_move_of_a_slab_atom_Å": 0.15, "wavenumbers_cm-1": "455i 38 50 56 64 71 88 112 130 170 191 213 241 249 273 295 300 356 382 398 415 483 490 514 532 562 597 647 675 706 735 755 796 798 957 1034 1046 1078 1087 1110 1121 1166 1175 1285 1505 1523 1861 2999", "structure_Å": "O1 0.00 0.00 2.00; C2 1.35 0.27 2.13; C3 1.62 1.67 2.60; H4 2.62 2.08 2.42; C5 0.72 2.51 3.19; O6 0.87 3.87 3.09; Si7 0.76 4.39 1.48; H8 -0.31 5.43 1.76; C9 -0.57 2.18 3.93; F10 -1.67 2.40 3.15; F11 -0.63 0.92 4.39; F12 -0.67 3.01 5.00; C13 2.03 -0.77 3.06; F14 1.78 -2.06 2.69; F15 1.59 -0.66 4.33; F16 3.37 -0.59 3.08; Ir(s) -0.60 0.18 0.09; Ir(s) 2.12 0.20 0.08; Ir(s) -0.67 5.74 0.12; Ir(s) -0.61 2.96 0.00; Ir(s) 2.17 5.69 0.05; Ir(s) 2.13 2.95 0.02"}}, "notes": ["Whatever has over nine atoms other than H is in a wider cell than the rest. Each energy is taken against its own cell's clean slab."], "run_times": ["a search for a fragment's poses with the learned potential PET-MAD (141 atoms): 1,483 s on 16 vCPUs (AMD EPYC).", "a search for a step's saddles with the learned potential PET-MAD, 2 runs (141 atoms): 2,869 to 4,949 s each on 16 vCPUs (Intel Xeon).", "rev-vdW-DF2 search for a saddle and its ends in our DFT code, with the learned potential PET-MAD choosing the steps, 3 runs (141 atoms): 1,252 to 3,510 s each on 16 vCPUs (Intel Xeon).", "rev-vdW-DF2 relaxation of a slab in our DFT code (125 atoms): 186 s on 16 vCPUs (Intel Xeon).", "a run of our DFT code that needed more memory, 2 runs (125 to 141 atoms): 242 to 365 s each on 16 vCPUs (AMD EPYC, Intel Xeon).", "rev-vdW-DF2 single point on a slab in our DFT code, with a search for lower electronic states, 2 runs (125 to 141 atoms): 607 to 1,316 s each on 32 vCPUs (AMD EPYC, Intel Xeon).", "r²SCAN+rVV10 single point on a slab in our DFT code, with a search for lower electronic states, 2 runs (125 to 141 atoms): 524 to 780 s each on 16 vCPUs (AMD EPYC).", "optB88-vdW single point on a slab in our DFT code, with a search for lower electronic states, 2 runs (125 to 141 atoms): 178 to 195 s each on 16 vCPUs (AMD EPYC).", "RPBE single point on a slab in our DFT code, with a search for lower electronic states, 2 runs (125 to 141 atoms): 165 to 242 s each on 16 vCPUs (AMD EPYC, Intel Xeon).", "rev-vdW-DF2 single point on a slab in our DFT code, with a search for lower electronic states (125 atoms): 92 s on 16 vCPUs (AMD EPYC).", "rev-vdW-DF2 force constants of an adsorbate by finite differences in our DFT code, 3 runs (141 atoms): 1,738 to 1,918 s each on 16 vCPUs (AMD EPYC, Intel Xeon)."]}